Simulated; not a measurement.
{"material": "amorphous SiO₂/largely crystalline HfO₂ with an oxide layer of 75% Zr and 25% Pr", "family": "dipole layers between amorphous silica and largely crystalline hafnia", "design": {"dopant": "Pr", "codopant": "Zr", "share": 75}, "added_cations_1e14_per_cm2": {"Pr": 1.81, "Zr": 5.44}, "method": "Learned potentials made this structure. NEP89 quenched the two films, and PET-MAD relaxed them, and then, with every mass set to 25 u, melted the middle of the stack at 5000 K, held it at 3200 K for 4.5 ps, cooled it to 1400 K in 9 ps and then to 100 K, and relaxed it. r²SCAN in our DFT code at 500 eV (PAW, Γ point, dipole correction) then relaxed it for up to 12 steps, towards 0.12 eV/Å. Atoms tagged 0 stayed where the potentials put them, and those tagged 2 moved as one body. The undoped stacks' and crystalline oxides' values were calculated beforehand in our DFT code, with the same PAW files. A threshold shift is the vacuum step of a blank, which is the same stack with a layer of HfO₂, less this stack's. The learned potential is poor for open 4f shells, so it melted La in place of Pr, and only the DFT relaxation tells the two apart. There Pr is trivalent, with its 4f electrons held in the core, so their levels are left out of the gap.", "check_against_measurements": "This method missed its check: for six elements, differences between mean shifts were 0.32 V off, where 0.25 was allowed and predicting no change gives 0.44. That supports a large change's direction, and not its size. The other quantities are unchecked. No measured shift was compared for Pr. No measured shift was compared for Zr.", "limits": "There is no silicon channel, gate metal or fixed charge, and the layer was put at the interface by hand. The potentials have no explicit long-range electrostatics. PET-MAD's energies favour large dipoles more than r²SCAN's do, so it probably exaggerates differences between layers. The slab's free faces can set its gap. The melt's height is fixed by an assumed volume for each oxide, which the added thickness mostly repeats.", "note": "This is one small glass. Its step scatters from glass to glass by 0.6 to 1.2 V, depending on the layer, so only the mean of many is a prediction. A state's shares are as our DFT code divides it among the atoms, and another division would give other shares.", "caution": "Some of these results are doubtful; see the notes after them.", "zero_of_the_shifts": "The blank only adds HfO₂ to HfO₂, which should shift nothing, yet its vacuum step lies 0.26 ± 0.05 V from that of the stack with no layer, for an unknown cause. So the zero of these shifts is unsure by about that much, and those from the blank were mostly more negative than the measured ones.", "threshold_shift_of_all_cells_V": {"mean": -0.261, "standard_error": 0.068, "cells": 128, "mean_from_the_stack_with_no_layer": 0.004}, "r2SCAN": {"vacuum_step_hafnia_less_silica_eV": -0.402, "slab_gap_eV": 4.467, "highest_filled_state_shares": {"O": 0.95, "Si": 0.0, "Hf": 0.04, "Zr": 0.0, "Pr": 0.0}, "lowest_empty_state_shares": {"O": 0.56, "Si": 0.1, "Hf": 0.2, "Zr": 0.05, "Pr": 0.09}, "threshold_shift_V": -0.653, "largest_force_left_eV_per_angstrom": 0.57, "dopants": {"Pr": {"effective_coordination_number": 5.17, "oxygen_bond_angstrom": 2.372, "share_of_its_oxygens_on_Si": 0.18, "share_of_its_oxygens_on_Hf": 0.45}, "Zr": {"effective_coordination_number": 5.03, "oxygen_bond_angstrom": 2.075, "share_of_its_oxygens_on_Si": 0.04, "share_of_its_oxygens_on_Hf": 0.65}}, "Si_O_Si_bridges": 48, "oxygens_on_one_Si": 1, "O_O_bonds": 0}, "structure_from_the_learned_potentials": {"cell_angstrom": [10.5, 10.5, 29.0], "elements": "O Si O O O Si Si Si Si O O Si O O Si O O Si O O O Si O O O O O Si Si Si O O O O O Si O Si O Si O O O Si Si O O O Si Si O O Si O Si O O O O O O Si O O Si O O O O O O Si Hf O O Hf O Hf O Hf O O Hf O Hf O O O O O Hf Hf Hf O O Hf O O O Hf O Hf O Hf O O O O Hf Hf Hf Hf O Hf O O O Hf O O O O O Hf O Hf O O O O Hf O O O O Hf O O O O O Hf O O Zr O Zr O O Zr Zr Pr Zr O O Zr O O O Pr O O O O O O O", "tags": "00010110100001111010110111100011010001011100000110011110100001100101011122221121112222111111222122112222111122111222211221212211111221112122221111111111111111111111111", "positions_angstrom": [[9.705, 2.914, 5.109], [5.353, 4.503, 6.52], [2.316, 9.972, 5.634], [6.126, 3.72, 10.428], [0.91, 6.389, 7.45], [9.168, 6.268, 11.649], [5.234, 10.452, 11.528], [0.956, 6.766, 5.85], [1.579, 7.026, 11.508], [6.154, 0.969, 7.716], [7.594, 1.298, 5.547], [10.492, 2.656, 8.26], [0.578, 3.699, 7.164], [7.644, 8.668, 10.059], [4.932, 2.663, 10.709], [1.497, 7.194, 9.899], [2.185, 10.06, 10.03], [9.18, 1.547, 5.886], [5.261, 10.09, 9.937], [6.654, 5.392, 6.141], [9.072, 4.634, 11.862], [2.268, 9.895, 11.651], [1.204, 1.643, 8.637], [0.988, 0.187, 12.266], [8.069, 7.338, 12.232], [5.57, 1.541, 11.69], [0.142, 6.702, 12.209], [7.882, 5.614, 7.146], [3.874, 9.891, 6.17], [2.011, 6.292, 8.635], [7.913, 1.934, 15.234], [6.43, 6.284, 9.796], [5.508, 2.968, 6.003], [2.61, 5.785, 11.837], [10.183, 0.298, 5.536], [0.75, 9.684, 6.099], [4.953, 0.424, 5.468], [7.752, 7.195, 9.406], [9.308, 1.839, 7.484], [2.406, 4.395, 10.949], [10.153, 0.083, 10.004], [3.676, 3.484, 11.332], [0.666, 5.363, 5.027], [6.073, 1.426, 6.15], [3.725, 6.947, 6.333], [9.153, 5.271, 6.302], [5.13, 4.514, 8.141], [2.279, 4.839, 9.382], [9.988, 3.423, 11.2], [10.303, 4.247, 5.843], [4.221, 5.457, 5.875], [9.889, 3.361, 9.585], [0.984, 0.086, 9.059], [8.898, 9.892, 12.141], [6.317, 4.757, 9.223], [3.804, 10.355, 7.735], [1.059, 3.716, 11.511], [2.442, 7.147, 5.397], [4.506, 8.368, 6.096], [0.769, 9.697, 7.733], [0.193, 8.203, 5.634], [7.735, 8.855, 11.69], [6.321, 9.467, 12.22], [7.91, 7.113, 7.797], [4.909, 0.551, 8.684], [2.177, 8.353, 12.15], [7.689, 4.542, 8.367], [4.378, 1.934, 9.372], [3.37, 6.848, 7.929], [3.738, 10.329, 12.15], [9.088, 6.496, 10.043], [10.011, 0.43, 11.592], [0.94, 6.561, 23.534], [0.932, 2.559, 21.966], [0.94, 5.084, 22.15], [4.438, 1.307, 23.546], [9.421, 1.222, 19.862], [2.684, 10.374, 18.597], [2.69, 5.411, 23.966], [0.706, 2.223, 19.784], [2.497, 3.011, 15.953], [5.122, 4.1, 15.242], [6.188, 3.97, 22.44], [6.19, 0.159, 23.973], [0.936, 1.304, 23.546], [7.936, 10.338, 22.152], [4.224, 6.371, 18.153], [4.146, 1.322, 18.206], [2.761, 9.086, 20.273], [4.141, 3.868, 18.21], [0.591, 2.687, 16.428], [4.198, 2.499, 19.83], [7.939, 6.56, 23.537], [4.435, 7.808, 21.959], [0.938, 10.339, 22.145], [9.928, 5.04, 18.591], [2.687, 2.601, 23.921], [7.933, 2.561, 21.961], [2.562, 10.012, 16.444], [8.332, 10.034, 19.256], [6.191, 7.85, 23.914], [7.938, 1.309, 23.545], [4.439, 10.335, 22.158], [2.688, 3.969, 22.445], [9.753, 3.711, 20.3], [6.726, 9.326, 16.179], [6.528, 3.18, 17.419], [10.291, 4.204, 15.322], [6.188, 9.222, 22.442], [9.687, 9.225, 22.431], [7.814, 7.031, 20.059], [2.652, 5.241, 18.794], [2.5, 1.264, 20.143], [4.439, 6.555, 23.541], [2.682, 7.853, 23.912], [9.681, 2.605, 23.922], [7.934, 7.81, 21.952], [0.912, 7.752, 19.822], [2.737, 3.84, 20.335], [9.689, 5.416, 23.964], [4.438, 5.084, 22.151], [6.602, 6.119, 16.752], [9.689, 7.856, 23.902], [4.467, 7.783, 19.758], [4.435, 2.557, 21.961], [2.687, 9.221, 22.437], [9.277, 6.012, 16.99], [1.113, 3.783, 18.342], [9.214, 3.141, 17.738], [0.99, 9.124, 18.369], [5.897, 5.06, 18.306], [9.69, 0.161, 23.962], [6.188, 5.409, 23.965], [9.665, 8.987, 20.376], [1.042, 1.193, 17.978], [7.959, 2.787, 19.414], [2.684, 0.159, 23.965], [5.922, 6.311, 19.99], [7.938, 5.088, 22.149], [0.94, 7.81, 21.948], [6.185, 2.602, 23.916], [9.686, 3.972, 22.445], [6.054, 3.458, 20.153], [2.699, 6.617, 20.209], [4.371, 2.673, 16.42], [5.202, 0.9, 15.786], [10.429, 6.251, 15.299], [8.058, 8.077, 18.385], [9.576, 1.981, 11.813], [7.909, 7.634, 16.325], [0.381, 9.961, 16.529], [3.878, 5.922, 14.447], [7.19, 0.891, 16.598], [4.346, 9.076, 18.174], [4.487, 7.976, 14.914], [4.528, 9.433, 16.146], [9.965, 8.298, 15.788], [6.408, 8.89, 20.281], [8.452, 6.413, 14.669], [7.764, 4.182, 15.546], [8.952, 10.398, 17.372], [1.062, 6.345, 18.248], [0.241, 1.062, 15.412], [1.868, 6.331, 15.035], [9.795, 6.441, 20.087], [7.042, 1.036, 18.821], [7.859, 5.047, 19.077]]}, "structure_after_r2SCAN": {"cell_angstrom": [10.5, 10.5, 29.0], "elements": "O Si O O O Si Si Si Si O O Si O O Si O O Si O O O Si O O O O O Si Si Si O O O O O Si O Si O Si O O O Si Si O O O Si Si O O Si O Si O O O O O O Si O O Si O O O O O O Si Hf O O Hf O Hf O Hf O O Hf O Hf O O O O O Hf Hf Hf O O Hf O O O Hf O Hf O Hf O O O O Hf Hf Hf Hf O Hf O O O Hf O O O O O Hf O Hf O O O O Hf O O O O Hf O O O O O Hf O O Zr O Zr O O Zr Zr Pr Zr O O Zr O O O Pr O O O O O O O", "tags": "00010110100001111010110111100011010001011100000110011110100001100101011122221121112222111111222122112222111122111222211221212211111221112122221111111111111111111111111", "positions_angstrom": [[9.705, 2.914, 5.109], [5.353, 4.503, 6.52], [2.316, 9.972, 5.634], [6.096, 3.747, 10.434], [0.91, 6.389, 7.45], [8.967, 6.177, 12.073], [5.224, 10.486, 11.528], [0.956, 6.766, 5.85], [1.493, 7.002, 11.483], [6.154, 0.969, 7.716], [7.594, 1.298, 5.547], [10.492, 2.656, 8.26], [0.578, 3.699, 7.164], [7.632, 8.69, 10.052], [4.9, 2.687, 10.684], [1.43, 7.174, 9.876], [2.227, 10.014, 9.963], [9.18, 1.547, 5.886], [5.264, 10.115, 9.94], [6.654, 5.392, 6.141], [8.944, 4.469, 11.75], [2.274, 9.868, 11.585], [1.204, 1.643, 8.637], [1.074, 0.291, 12.121], [7.942, 7.509, 12.376], [5.479, 1.583, 11.7], [0.159, 6.509, 12.266], [7.882, 5.614, 7.146], [3.874, 9.891, 6.17], [2.011, 6.292, 8.635], [8.144, 1.36, 14.389], [6.39, 6.302, 9.769], [5.508, 2.968, 6.003], [2.607, 5.798, 11.722], [10.183, 0.298, 5.536], [0.75, 9.684, 6.099], [4.953, 0.424, 5.468], [7.777, 7.179, 9.472], [9.308, 1.839, 7.484], [2.362, 4.391, 10.876], [10.164, 0.052, 9.966], [3.654, 3.529, 11.313], [0.666, 5.363, 5.027], [6.073, 1.426, 6.15], [3.725, 6.947, 6.333], [9.153, 5.271, 6.302], [5.13, 4.514, 8.141], [2.274, 4.816, 9.312], [9.952, 3.397, 11.138], [10.303, 4.247, 5.843], [4.221, 5.457, 5.875], [9.871, 3.382, 9.53], [0.999, 0.08, 9.05], [8.983, 9.878, 12.121], [6.316, 4.776, 9.22], [3.804, 10.355, 7.735], [1.028, 3.724, 11.449], [2.442, 7.147, 5.397], [4.506, 8.368, 6.096], [0.769, 9.697, 7.733], [0.193, 8.203, 5.634], [7.742, 8.938, 11.674], [6.375, 9.624, 12.22], [7.91, 7.113, 7.797], [4.909, 0.551, 8.684], [2.001, 8.364, 12.128], [7.689, 4.542, 8.367], [4.363, 1.947, 9.349], [3.37, 6.848, 7.929], [3.743, 10.226, 12.135], [8.949, 6.492, 10.355], [10.053, 0.429, 11.553], [1.107, 6.01, 22.635], [1.099, 2.008, 21.067], [1.107, 4.534, 21.251], [4.605, 0.756, 22.648], [9.572, 0.651, 19.048], [2.849, 9.821, 17.736], [2.857, 4.86, 23.067], [0.852, 1.644, 18.928], [2.675, 2.441, 15.108], [5.367, 3.522, 14.318], [6.355, 3.42, 21.541], [6.357, -0.392, 23.074], [1.104, 0.753, 22.647], [8.103, 9.787, 21.253], [4.379, 5.808, 17.214], [4.322, 0.758, 17.305], [2.931, 8.528, 19.395], [4.317, 3.316, 17.305], [0.782, 2.134, 15.598], [4.367, 1.954, 18.926], [8.106, 6.009, 22.638], [4.602, 7.257, 21.06], [1.105, 9.788, 21.246], [10.042, 4.458, 17.692], [2.854, 2.05, 23.022], [8.1, 2.01, 21.062], [2.692, 9.484, 15.579], [8.413, 9.474, 18.451], [6.358, 7.299, 23.015], [8.105, 0.758, 22.646], [4.606, 9.784, 21.258], [2.855, 3.418, 21.546], [9.922, 3.16, 19.424], [6.871, 8.826, 15.44], [6.663, 2.623, 16.483], [10.512, 3.688, 14.544], [6.355, 8.671, 21.543], [9.854, 8.674, 21.532], [7.971, 6.461, 19.182], [2.791, 4.676, 17.833], [2.679, 0.725, 19.261], [4.606, 6.004, 22.642], [2.849, 7.302, 23.012], [9.848, 2.054, 23.024], [8.101, 7.259, 21.053], [1.042, 7.172, 18.927], [2.924, 3.318, 19.42], [9.856, 4.865, 23.065], [4.605, 4.533, 21.252], [6.724, 5.581, 15.778], [9.856, 7.305, 23.002], [4.592, 7.211, 18.843], [4.602, 2.006, 21.062], [2.854, 8.67, 21.538], [9.336, 5.443, 16.094], [1.252, 3.203, 17.48], [9.339, 2.56, 16.893], [1.174, 8.543, 17.505], [6.067, 4.515, 17.371], [9.857, -0.39, 23.063], [6.356, 4.858, 23.066], [9.81, 8.41, 19.471], [1.176, 0.609, 17.139], [8.121, 2.232, 18.633], [2.851, -0.392, 23.066], [6.07, 5.775, 19.062], [8.105, 4.537, 21.25], [1.108, 7.259, 21.049], [6.352, 2.051, 23.016], [9.854, 3.422, 21.546], [6.212, 2.921, 19.28], [2.836, 6.056, 19.246], [4.576, 2.129, 15.512], [5.419, 0.4, 14.86], [10.754, 5.724, 14.642], [8.199, 7.496, 17.498], [9.569, 1.953, 11.741], [8.037, 7.149, 15.487], [0.502, 9.422, 15.724], [4.171, 5.434, 13.836], [7.381, 0.415, 15.791], [4.488, 8.523, 17.297], [4.726, 7.543, 14.06], [4.685, 8.987, 15.283], [10.073, 7.735, 14.976], [6.613, 8.375, 19.383], [8.7, 5.793, 13.722], [7.97, 3.604, 14.632], [9.084, 9.844, 16.579], [1.149, 5.766, 17.313], [0.314, 0.512, 14.627], [2.175, 5.692, 14.659], [9.941, 5.858, 19.194], [7.183, 0.529, 18.021], [7.995, 4.479, 18.199]]}, "notes_on_the_results": {"known_limit": "Where our DFT code holds a lanthanide's 4f shell in the core, it uses pslibrary's PAW files with an added f projector. That projector was set by agreement with VASP, so a repeat in VASP isn't wholly independent. "}, "run_times": ["melt and quench of 2 cells with the learned potential PET-MAD, 64 runs (167 atoms): 2,138 to 7,939 s each on 4 vCPUs (AMD EPYC, Intel Xeon).", "r²SCAN relaxation in our DFT code, 128 runs (167 atoms): 136 to 1,283 s each on 16 vCPUs (AMD EPYC, Intel Xeon).", "HSE06 single point in our DFT code, 4 runs (167 atoms): 531 to 1,352 s each on 16 vCPUs (AMD EPYC, Intel Xeon)."]}